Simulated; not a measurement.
{"formula": "Ga2Se2S", "space_group": "Cc", "property": "Seebeck coefficient against doping and temperature", "of": {"carriers": "electrons"}, "method": {"name": "Boltzmann equation at a constant relaxation time, on HSE06's bands with spin–orbit coupling, as our own script fitted them to its levels and r²SCAN's", "program": "The DFT code and BoltzTraP2 26.3.1", "known_error": "In our only tests with gaps over 1 eV in r²SCAN, on three oxides and TiCoSb, whose gaps reach 2.2 eV, it fell short of all 14 measured coefficients, typically by a third."}, "notes": ["BoltzTraP2 interpolated the bands from 227 k-points that symmetry leaves distinct, and misses further points near the edges by about 1 meV.", "Each mass is that of one parabolic band with as many electrons and the same conductivity or Seebeck coefficient.", "The values without an axis are for grains of all orientations side by side. In so low a symmetry the axes are the conductivity's principal ones, which are found anew at each doping and temperature.", "While one sign of carrier conducts, the coefficient depends on how the relaxation time changes with energy, and not on its length. The second set of values has scattering in proportion to the density of states, which in doped crystals missed measurements by more, nearly always falling short, and sometimes had the wrong sign.", "Doping only moves the Fermi level in the static crystal's bands, which is crude at 10²¹ per cm³. Phonon drag and polarons are left out, and whether the crystal can be so doped or so heated isn't calculated.", "The remaining notes are on the crystal's structure and ground state.", "The gap in r²SCAN is typically 20 to 30% too narrow, by our tests."], "caution": "Some of these results are doubtful; see the notes after them.", "values": {"net_doping_per_cm3": [1e+18, 1e+19, 1e+20, 1e+21], "seebeck_coefficient_microvolt_per_K": {"300 K": [-301, -126, -36, null], "600 K": [-393, -204, -71, null], "900 K": [-453, -261, -112, null]}, "seebeck_coefficient_with_scattering_by_density_of_states_microvolt_per_K": {"300 K": [-251, -86, -13, null], "600 K": [-336, -151, -27, null], "900 K": [-389, -197, -45, null]}, "seebeck_coefficient_by_axis_microvolt_per_K": {"best conducting": {"300 K": [-301, -126, -40, null], "600 K": [-394, -207, -78, null], "900 K": [-458, -266, -120, null]}, "second": {"300 K": [-301, -126, -33, null], "600 K": [-392, -203, -66, null], "900 K": [-449, -256, -104, null]}, "third": {"300 K": [-301, -126, -33, null], "600 K": [-391, -202, -66, null], "900 K": [-450, -257, -107, null]}}, "conductivity_over_relaxation_time_1e18_per_ohm_m_s": {"300 K": [0.12, 1.2, 9.2, null], "600 K": [0.11, 1.1, 8.9, null], "900 K": [0.1, 1.0, 8.1, null]}, "conductivity_over_relaxation_time_by_axis_1e18_per_ohm_m_s": {"best conducting": {"300 K": [0.16, 1.6, 13, null], "600 K": [0.15, 1.5, 12, null], "900 K": [0.14, 1.4, 12, null]}, "second": {"300 K": [0.11, 1.1, 8.0, null], "600 K": [0.1, 0.99, 7.7, null], "900 K": [0.092, 0.89, 6.9, null]}, "third": {"300 K": [0.096, 0.92, 6.8, null], "600 K": [0.088, 0.85, 6.6, null], "900 K": [0.079, 0.76, 6.0, null]}}, "fermi_level_above_the_conduction_band_bottom_eV": {"300 K": [-0.02, 0.06, 0.3, null], "600 K": [-0.11, 0.03, 0.28, null], "900 K": [-0.21, -0.02, 0.25, null]}, "conductivity_mass_in_electron_masses": {"300 K": [0.23, 0.24, 0.31, null], "600 K": [0.25, 0.26, 0.32, null], "900 K": [0.27, 0.28, 0.35, null]}, "seebeck_mass_in_electron_masses": {"300 K": [0.22, 0.22, 0.26, null], "600 K": [0.23, 0.23, 0.26, null], "900 K": [0.24, 0.25, 0.3, null]}, "highest_power_factor_over_relaxation_time_1e10_W_per_m_K2_s": {"300 K": 1.9, "600 K": 5.5, "900 K": 17}, "doping_at_that_power_factor_per_cm3": {"300 K": 8e+18, "600 K": 3e+20, "900 K": 4e+20}, "seebeck_coefficient_at_that_power_factor_microvolt_per_K": {"300 K": -138, "600 K": -53, "900 K": -89}, "with_a_coefficient_of_at_least_100_microvolt_per_K": {"highest_power_factor_over_relaxation_time_1e10_W_per_m_K2_s": {"600 K": 5.2, "900 K": 11}, "doping_at_that_power_factor_per_cm3": {"600 K": 3e+19, "900 K": 1e+20}, "seebeck_coefficient_at_that_power_factor_microvolt_per_K": {"600 K": -135, "900 K": -100}}, "gap_of_these_bands_eV": 2.13}, "structure": {"cell": {"a": 11.568, "b": 6.802, "c": 7.22, "beta": 120.88}, "sites": [["Ga", "4a", 0, 0.061, 0], ["Ga", "4a", 0.1659, 0.4024, 0.4962], ["Se", "4a", 0.0278, 0.4108, 0.1043], ["Se", "4a", 0.209, 0.0944, 0.6601], ["S", "4a", 0.3668, 0.4253, 0.1241]], "relaxed_in": "r²SCAN", "starting_structure": "a calculated one from the Open Quantum Materials Database"}, "ground_state": {"method": "r²SCAN", "program": "dft", "energy_above_hull_meV_per_atom": 8, "magnetic_order": "none"}, "notes_on_the_results": {"notes": ["The bands are r²SCAN's, corrected by a fit to HSE06's own levels at 37 k-points. Near the edges the fit misses a point that is left out of it by about 2 meV, on average.", "The bands have a gap of 2.13 eV, against a gap of 1.62 eV in r²SCAN with spin–orbit coupling.", "Within 0.3 eV of their bottom, the conduction bands have minima at Γ (one valley).", "A null Seebeck coefficient at one doping is where the Fermi level would lie over 0.5 eV beyond the gap, which wasn't calculated.", "The highest power factor is sought among the dopings of 10¹⁷ to 10²¹ per cm³ that give the coefficient the carriers' own sign, and leave the Fermi level within 0.5 eV of the gap. At 600 and 900 K it is still rising at one of those limits. At 600 and 900 K its coefficient is under 100 μV/K in size, so the carriers' own conduction of heat would leave a poor thermoelectric."]}, "run_times": {"this_property": ["r²SCAN+SOC single point with band energies, 7 runs (10 atoms, 48 k-points): from 8 s (bands at 6 k-points) to 94 s (bands at 48 k-points) on 16 vCPUs, summing to 3.3 min.", "Gaussian-process model of a hybrid's correction to the bands, 3 runs: 2 s each on 4 vCPUs (AMD EPYC), summing to 6 s.", "HSE06+SOC single point with band energies, 2 runs (10 atoms, 16 k-points, light settings): 92 s (bands at 12 k-points) and 9.4 min (bands at 18 k-points) on 16 vCPUs.", "BoltzTraP2, band interpolation and Boltzmann transport (10 atoms, 12 bands, 227 irreducible k-points): 22 s on 4 vCPUs (AMD EPYC).", "BoltzTraP2, band interpolation and search for valleys (10 atoms, 12 bands, 227 irreducible k-points): 13 s on 4 vCPUs (AMD EPYC).", "Together these used 3.8 vCPU-hours."]}}